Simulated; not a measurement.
{"formula": "AgCoO2", "space_group": "P6_3/mmc", "property": "barrier to an ion's migration", "of": {"ion": "Ag", "charge": 1, "mechanism": "interstitial", "path": "the easiest"}, "method": {"name": "HSE06 in a supercell, on paths from nudged elastic bands in the learned potential PET-MAD", "program": "The DFT code, with UPET 0.3.1 and ASE 3.30 for the paths", "known_error": "In our tests on 21 barriers of charged defects in insulators, nearly all of them vacancies, HSE06 missed the measured one by 0.16 eV on average and was too low in 17, where r²SCAN missed by 0.13 eV."}, "notes": ["The barrier is the least energy, above the lowest form of one isolated interstitial, at which the hops that were found join into an endless path. The energy to make the interstitial, its binding to other defects, and zero-point motion are left out.", "The potential's own figures, the hops' lengths and the size corrections come from structures that the learned potential PET-MAD relaxed and DFT didn't. The potential was trained on r²SCAN, and has no notion of charge.", "Each energy has its own size correction, for the strain between the defect and its periodic copies, which the potential finds in a cell of 288 atoms.", "HSE06 samples the supercell's whole zone with one special k-point.", "The search follows a limited number of forms and hops, and can miss a lower path.", "Fixed settings of the search for hops, unless a run says otherwise: BFGS relaxes the defect's forms to 0.015 eV/Å or for 150 steps, whichever comes first. Each hop is first relaxed halfway along, in up to 5 of the roomiest ways past the atoms in between. Only hops that may bear on a barrier, and a few more, get a band, by one of those ways. Another way gets one only if its middle lies below that band's top, so a lower way can be missed. A band starts with 5 to 9 images between its ends, and has springs of 1 eV/Å² and the improved tangent. FIRE moves it to 0.3 eV/Å or for 25 steps, and then, with its top image climbing and looser limits for the others, to 0.04 eV/Å or for 80 steps. A band that passes a resting place is split there. A top image that hasn't settled is then moved on its own, by BFGS. A hop is given up if its ends relax to other places, if over 0.12 eV/Å is left on its top image, or if an atom jumps over 2.2 Å between images. In a larger cell BFGS relaxes each form and saddle to 0.01 eV/Å or for 110 steps, with a saddle kept from moving along its unstable mode, or along its band if none is found. It counts as lost there if its fastest atom's distance to one of its 4 nearest neighbours changes by over 0.3 Å. Any band still running 120 minutes into the search is stopped, and so is any relaxation at 180 minutes.", "Fixed settings of the denser bands in PET-MAD: up to 12 hops that still have no saddle, and may decide the easiest path or the barrier that was asked for, get such bands from two starts, and keep the lower. Those have 7 to 35 images between their ends, whatever number the run has set, and springs of 5 eV/Å². FIRE moves them whole for up to 250 steps, and only then do their top images climb, by BFGS. They are given up 220 minutes into the search, and in this potential the search's other two limits on time are 180 minutes longer than usual.", "Fixed settings of DFT's correction of a hop: it takes up to 10 quasi-Newton steps, which start from the potential's force constants and move no atom over 0.2 Å. They end once the next is predicted to change the energy by under 0.02 eV, or 0.06 after the last that is allowed, and that change is added. A saddle whose first forces reach 0.15 eV/Å (rms) is also tested by a step off it, if any step is left. HSE06 takes its own such steps after the semilocal functional's, from that one's geometry and force constants wherever it has settled the cell.", "The remaining notes are on the crystal's structure and ground state.", "r²SCAN+U puts Cu's and Ag's filled d levels too high, so such a compound's gap is typically 0.8 to 1.5 eV too narrow, and can close."], "values": {"barrier_eV": 0.13, "path_crosses_the_crystal": "in the ab plane", "hops_calculated_in_DFT": [{"between": "form B and form A", "length_Å": 1.02, "saddle_above_the_lowest_form_eV": 0.08}, {"between": "form A and form A", "only_turns_in_place": true, "atoms_move_by_Å": [1.03, 0.95], "saddle_above_the_lowest_form_eV": 0.13}, {"between": "form A and form A", "atoms_move_by_Å": [1.5, 1.37, 1.37], "saddle_above_the_lowest_form_eV": 0.13}, {"between": "form A and form A", "atoms_move_in_step": false, "atoms_move_by_Å": [2.87, 1.02, 1.02], "saddle_above_the_lowest_form_eV": 0.16}], "energy_above_the_lowest_form_eV": {"form B": 0.0, "form A": 0.05}, "neighbours_of_the_ion_that_moves_farthest": {"at_the_limiting_saddle": "2 O at 2.00 to 2.26 Å and 2 Co at 2.62 to 3.04 Å", "nearest_other_atom_there": "Ag at 2.40 Å", "nearest_O_there_had_they_not_moved": "1.64 to 2.38 Å"}, "size_correction_in_the_barrier_eV": 0.07, "by_the_learned_potential_alone": {"barrier_eV": 0.03, "energies_along_the_limiting_hop_without_size_correction_eV": [0.0, 0.01, 0.02, 0.01, 0.01, 0.01, 0.01], "limiting_hop_bows_by_Å": 0.1}}, "structure": {"cell": {"a": 2.867, "c": 12.254}, "sites": [["Ag", "2c", "1/3", "2/3", 0.25], ["Co", "2a", 0, 0, 0], ["O", "4f", "1/3", "2/3", 0.0784]], "relaxed_in": "r²SCAN+U (U = 2.3 eV on Co)", "starting_structure": "a calculated one from the Materials Project"}, "ground_state": {"method": "r²SCAN+U", "program": "dft", "energy_above_hull_meV_per_atom": 0, "magnetic_order": "none"}, "notes_on_the_results": {"notes": ["The supercell has 72 atoms and repeats every 8.6 Å, with the crystal's lattice held. The interstitial is made by adding Ag⁺, against a uniform background charge, so no polaron goes with it. The lattice is r²SCAN+U's, and HSE06's own could give another barrier. The potential has no notion of charge, so its own energies may be those of another charge.", "As the potential relaxes it, without DFT, the interstitial can rest in several forms. Form A is a pair of Ag atoms 2.39 Å apart, in place of one on a site of Ag. Form B, which is 0.03 eV lower, is at (0.67, 0.33, 0.17), with 3 O at 2.15 Å, 3 Co at 2.76 Å and 3 Ag at 2.41 Å.", "For comparison, r²SCAN+U by the DFT code puts the limiting saddle 0.12 eV above the same form of the interstitial, with the same correction for the cell's size, where HSE06 has 0.13.", "The cells have no spin, as the ground state has none, though HSE06 might favour one on Co, above all beside the interstitial.", "On the interstitial as r²SCAN+U had relaxed it, HSE06 found forces of 0.16 eV/Å (rms), and took 1 step, which moved atoms by up to 0.03 Å. On the saddle as r²SCAN+U had relaxed it, HSE06 found forces of 0.16 eV/Å (rms), and took 1 step, which moved atoms by up to 0.03 Å.", "Of 40 candidate hops, the potential has a finished band for 7. The search dropped 23 of the 40 beforehand, for lying over about 5 eV halfway or for sliding to another resting place. With no correction for the cell's size, it has the limiting hop's top at 0.02 eV. The lowest hops that this calculation left to the potential are one from form A to form A, in which the interstitial only turns in place, 2 atoms moving by 1.67 and 1.30 Å, with its top at 1.60 eV; one from form A to form A, in which 3 atoms move together, by 1.99, 1.37 and 1.37 Å, at 1.64 eV. Those with no finished band include one from form B to form A, in which 3 atoms move, by 2.16, 1.90 and 1.02 Å, whose roughly relaxed middle lies at 0.16 eV.", "HSE06's barrier was sought only for the easiest path. In the semilocal functional, the easiest path takes 0.12 eV, and joining hops into one network in all three directions takes 5.69 eV, by a calculation that rests partly on structures which only the potential relaxed. As the potential relaxes it, the path of the 5.69 eV hop bows 2.8 Å, so there may be other ways between its ends, which weren't followed.", "In the supercell the potential has 0.14 eV for the saddle that limits its own easiest path, and on the same structures, with no atom moved, a second potential, PET-OMat, has 0.19 eV."]}, "run_times": {"this_property": ["HSE06 single point, 16 runs: from 7 s (8 atoms, 98 k-points) to 2.2 min (73 atoms, 1 k-point, charged cell) on 16 vCPUs, summing to 20 min.", "r²SCAN+U single point, 17 runs: from 7 s (8 atoms, 98 k-points) to 47 s (73 atoms, 1 k-point, charged cell) on 4 vCPUs (Intel Xeon), summing to 9.3 min.", "The learned potential PET-MAD, relaxations and nudged elastic bands for an interstitial's hops, then single points of the smaller cell in PET-OMat (73 atoms, at least 7 paths, minima and saddles relaxed again with 289 atoms): 43 min on 16 vCPUs (Intel Xeon).", "The learned potential PET-MAD, finite-difference Hessian to precondition DFT's steps, 6 runs (73 atoms): 55 to 71 s each on 4 vCPUs (AMD EPYC), summing to 6.7 min.", "Together these used 18 vCPU-hours."]}}